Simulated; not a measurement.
{"formula": "Fe6Ge2P", "space_group": "P-62m", "property": "relaxed structure and formation energy", "method": {"name": "r²SCAN", "program": "dft", "known_error": "On magnetic metals in our tests, it missed measured formation enthalpies by 0.08 eV per atom and volumes by 2% on average. Its competing phases and elements may have used any of our builds. Put on one zero, their energies agreed within 0.13 meV per atom in nine of ten, but about one magnetic run in fifty ended in another state."}, "notes": ["A learned potential took the relaxation's first steps, and DFT finished it. No distortion of lower symmetry was looked for, except any that an order of spins or orbitals brings, so the crystal may be unstable against one.", "The hull is built from a list of measured and predicted phases of these elements, in the same method. Most of those were relaxed by a learned potential and then loosely by DFT, which in a few left the potential's cell as it was.", "In our tests the cohesive energies of 22 transition metals missed by 0.4 eV per atom on average, and a compound carries its elements' errors in proportion.", "The states at the Fermi level are averaged over about 0.1 eV.", "A label such as Fe1 counts that element's sites, in the structure's order.", "Our list of phases has no other structure of this formula, so none was compared.", "r²SCAN puts the magnetic metals Cr, Fe and Co too low in energy beside many of their compounds, so one that has been made can seem unstable, most of all where that element is among its competing phases. In our tests, the formation energies of CoSb, Co₂P, Zr₂Co, HfCo₂, FeGe, FeSi and Cr₃Si lay about 0.1 to 0.2 eV per atom above measured ones, but those of Pt's alloys with Cr or Fe (CrPt₃, FePt, FePt₃ and Fe₃Pt) lay about as far below.", "r²SCAN can give a metal moments that are too large, or that the real one lacks, and can choose the wrong order."], "structure": {"cell": {"a": 6.357, "c": 3.08}, "sites": [["Fe", "3f", 0.2516, 0, 0], ["Fe", "3g", 0.6124, 0, 0.5], ["Ge", "2c", "1/3", "2/3", 0], ["P", "1b", 0, 0, 0.5]], "relaxed_in": "r²SCAN", "before_relaxation": {"source": "a guess, made by putting other elements into another crystal's structure, and relaxing or resizing it with learned potentials", "space_group": "P-62m", "cell": {"a": 6.371, "c": 3.092}, "sites": [["Fe", "3f", 0.2529, 0, 0], ["Fe", "3g", 0.6169, 0, 0.5], ["Ge", "2c", "1/3", "2/3", 0], ["P", "1b", 0, 0, 0.5]]}}, "values": {"formation_energy_eV_per_atom": -0.108, "energy_above_hull_meV_per_atom": 48, "cohesive_energy_eV_per_atom": 4.46, "band_gap_eV": 0.0, "states_at_fermi_level_per_eV_per_atom": 0.5, "unenhanced_sommerfeld_coefficient_mJ_per_K2_per_mol_of_atoms": 1.19, "density_g_per_cm3": 7.88, "volume_Å3_per_atom": 11.98, "magnetic_order": "ferromagnetic", "kind_of_order_is_decided_in_this_method": true, "net_moment_μB_per_formula_unit": 12.67, "dimensions_of_bonding": 3, "is_polar": false, "nearest_neighbours_Å": {"Fe–P": 2.22, "Fe–Ge": 2.42}, "neighbours": {"Fe1": "2 P at 2.22 Å, 2 Ge at 2.42 Å and 8 Fe (4 at 2.66, 2 at 2.76 and 2 at 2.77 Å)", "Fe2": "1 P at 2.46 Å, 4 Ge at 2.50 Å and 6 Fe (4 at 2.66 and 2 at 2.76 Å)", "Ge": "9 Fe (3 at 2.42 and 6 at 2.50 Å)", "P": "9 Fe (6 at 2.22 and 3 at 2.46 Å) [PFe₉ tricapped trigonal prism]"}, "shortest_distances_of_other_pairs_Å": {"Ge–Ge": 3.08}, "lowest_mixture_of_other_formulas": [{"formula": "Fe3Ge", "space_group": "Pm-3m", "share_of_atoms": 0.741, "formation_energy_eV_per_atom": -0.075, "structure_is_from": "the Materials Project"}, {"formula": "FeP", "space_group": "Pnma", "share_of_atoms": 0.222, "formation_energy_eV_per_atom": -0.45, "structure_is_from": "the Materials Project"}, {"formula": "Ge", "share_of_atoms": 0.037}], "energy_above_that_mixture_meV_per_atom": 48}, "notes_on_the_results": {"notes": ["The formation energy is relative to ferromagnetic bcc Fe, diamond Ge and black P (measured enthalpies usually start from red P or else from white P, which lies higher).", "The relaxed crystal is itself among the listed phases, one built by analogy with a form of Ni₆Ge₂P."]}, "run_times": {"relaxation_and_ground_state": ["The learned potential PET-OMat, first guess at the structure, which DFT may not use (9 atoms): 8 s on 4 vCPUs (AMD EPYC).", "r²SCAN single point, 14 runs: from 9 s (9 atoms, 128 k-points, spin-polarised) to 50 s (9 atoms, 1,024 k-points, spin-polarised) on 4 vCPUs (AMD EPYC), summing to 6.8 min.", "r²SCAN single point, 6 runs (18 atoms, spin-polarised): from 9 s (6×6×6 k-mesh, light settings) to 30 s (384 k-points) on 16 vCPUs (AMD EPYC), summing to 1.8 min.", "r²SCAN relaxation, 5 runs (spin-polarised): from 17 s (9 atoms, 432 k-points, 6 steps) to 60 s (18 atoms, 180 k-points, 8 steps) on 16 vCPUs (AMD EPYC), summing to 3.1 min.", "r²SCAN single point with band energies (9 atoms, 1,024 k-points, bands at 200 k-points, spin-polarised): 19 s on 16 vCPUs (AMD EPYC).", "Together these used 1.9 vCPU-hours."]}}